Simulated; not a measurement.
{"formula": "Sr2Rh4GeSb3", "space_group": "P-4m2", "property": "magnetic ground state among collinear orders", "method": {"name": "r²SCAN", "program": "dft", "known_error": "On metals with no moment on V to Ni or in an f shell in our tests, it told rightly whether a magnet has a net moment or is an antiferromagnet in 4 of 7, gave moments to 7 of 18 that have no magnetic order, and made weak magnets' moments several times too large. Its competing phases and elements may have used any of our builds. Put on one zero, their energies agreed within 0.13 meV per atom in nine of ten, but about one magnetic run in fifty ended in another state."}, "notes": ["The moments are spins alone, and a site's is that within a sphere whose radius is about 0.4 of its atom's shortest bond.", "A label such as Rh1 counts that element's sites, in the structure's order.", "The values with spin–orbit coupling rest on a further run, with no atom moved and the spins started along c. All the others leave it out.", "The polarisation is averaged over about 0.1 eV."], "caution": "Some of these results are doubtful; see the notes after them.", "structure": {"cell": {"a": 4.472, "c": 10.627}, "sites": [["Sr", "2g", 0, 0.5, 0.2568], ["Rh", "1a", 0, 0, 0], ["Rh", "1b", 0.5, 0.5, 0], ["Rh", "2g", 0, 0.5, 0.6194], ["Ge", "1c", 0.5, 0.5, 0.5], ["Sb", "1d", 0, 0, 0.5], ["Sb", "2g", 0, 0.5, 0.8674]], "relaxed_in": "r²SCAN", "starting_structure": "a calculated one from the Alexandria database"}, "values": {"magnetic_order": "ferromagnetic", "kind_of_order_is_decided_in_this_method": false, "net_moment_μB_per_formula_unit": 0.37, "magnetisation_T": 0.02, "site_moments_μB": {"Rh1": 0.18, "Rh2": 0.17}, "spin_polarisation_at_fermi_level_percent": 14, "with_spin_orbit": {"sizes_of_spin_moments_μB": {"Rh": {"from": 0.0, "to": 0.16}}, "net_spin_moment_μB_per_formula_unit": 0.33}, "without_it_on_the_same_k_points": {"sizes_of_spin_moments_μB": {"Rh": {"from": 0.0, "to": 0.17}}, "net_spin_moment_μB_per_formula_unit": 0.35}, "list_of_orders": [{"order": "spins opposed in all of the Rh1–Rh1 pairs at 10.63 Å", "energy_meV_per_magnetic_atom": -0.1}, {"order": "spins opposed in half of the Rh1–Rh1 pairs at 10.63 Å", "energy_meV_per_magnetic_atom": 0.0}, {"order": "parallel spins (0.2 μB on only half of the Rh)", "energy_meV_per_magnetic_atom": 0}, {"order": "no moments", "energy_meV_per_magnetic_atom": 2.5}]}, "ground_state": {"method": "r²SCAN", "program": "dft", "energy_above_hull_meV_per_atom": 34}, "notes_on_the_results": {"notes": ["By their coarse meshes of k-points, the list's energies can be several meV off.", "The magnetic order is undecided, since the lowest states are too close to rank with confidence. One of them has opposed spins and no net moment, and the values are for another. DFT often gives a metal weak moments that the real one lacks, so this one's may not be real.", "This is the lowest state found from eight collinear starts. The list's distances and energies, per magnetic atom, are from rougher runs with fewer k-points, on the structure relaxed from parallel spins. With the full k-points, and relaxed only where that promised a gain, the best other state lies within 0.1 meV per magnetic atom of it. The atoms that count as magnetic here are half of the Rh."]}}